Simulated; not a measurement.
{"material": "amorphous SiO₂/largely crystalline HfO₂ with an oxide layer of 75% Ta and 25% In", "family": "dipole layers between amorphous silica and largely crystalline hafnia", "design": {"dopant": "In", "codopant": "Ta", "share": 75}, "added_cations_1e14_per_cm2": {"In": 1.81, "Ta": 5.44}, "method": "Learned potentials made this structure. NEP89 quenched the two films, and PET-MAD relaxed them, and then, with every mass set to 25 u, melted the middle of the stack at 5000 K, held it at 3200 K for 4.5 ps, cooled it to 1400 K in 9 ps and then to 100 K, and relaxed it. r²SCAN at 500 eV (PAW, Γ point, dipole correction) then relaxed it for up to 12 steps, towards 0.12 eV/Å. Atoms tagged 0 stayed where the potentials put them, and those tagged 2 moved as one body. The undoped stacks' and crystalline oxides' values were calculated beforehand in the DFT code, with the same PAW files. A threshold shift is the vacuum step of a blank, which is the same stack with a layer of HfO₂, less this stack's.", "check_against_measurements": "This method missed its check: for six elements, differences between mean shifts were 0.32 V off, where 0.25 was allowed and predicting no change gives 0.44. That supports a large change's direction, and not its size. The other quantities are unchecked. No measured shift was compared for In.", "limits": "There is no silicon channel, gate metal or fixed charge, and the layer was put at the interface by hand. The potentials have no explicit long-range electrostatics. PET-MAD's energies favour large dipoles more than r²SCAN's do, so it probably exaggerates differences between layers. The slab's free faces can set its gap. The melt's height is fixed by an assumed volume for each oxide, which the added thickness mostly repeats.", "note": "This is one small glass. Its step scatters from glass to glass by 0.6 to 1.2 V, depending on the layer, so only the mean of many is a prediction. A state's shares are as the DFT code divides it among the atoms, and another division would give other shares.", "zero_of_the_shifts": "The blank only adds HfO₂ to HfO₂, which should shift nothing, yet its vacuum step lies 0.26 ± 0.05 V from that of the stack with no layer, for an unknown cause. So the zero of these shifts is unsure by about that much, and those from the blank were mostly more negative than the measured ones. This layer's mean shift is negative from the blank and positive from the stack with no layer, so the calculation doesn't show which way it moves a threshold.", "threshold_shift_of_all_cells_V": {"mean": -0.148, "standard_error": 0.063, "cells": 125, "mean_from_the_stack_with_no_layer": 0.108}, "r2SCAN": {"vacuum_step_hafnia_less_silica_eV": -1.812, "slab_gap_eV": 3.439, "highest_filled_state_shares": {"O": 0.96, "Si": 0.02, "Hf": 0.0, "Ta": 0.01, "In": 0.0}, "lowest_empty_state_shares": {"O": 0.45, "Si": 0.0, "Hf": 0.25, "Ta": 0.08, "In": 0.22}, "threshold_shift_V": 0.223, "largest_force_left_eV_per_angstrom": 0.087, "dopants": {"In": {"effective_coordination_number": 3.98, "oxygen_bond_angstrom": 2.063, "share_of_its_oxygens_on_Si": 0.12, "share_of_its_oxygens_on_Hf": 0.25}, "Ta": {"effective_coordination_number": 4.75, "oxygen_bond_angstrom": 1.921, "share_of_its_oxygens_on_Si": 0.26, "share_of_its_oxygens_on_Hf": 0.48}}, "Si_O_Si_bridges": 44, "oxygens_on_one_Si": 8, "O_O_bonds": 0}, "structure_from_the_learned_potentials": {"cell_angstrom": [10.5, 10.5, 30.0], "elements": "O Si O O Si O O O O O O O Si Si O O Si Si O O Si O O O O O O Si Si O Si Si O Si Si Si O Si O O O Si Si O O O O O Si Si O O Si Si O O O O O O Si O O O O Si O O O O Si O O O O Hf O O Hf O O O O O O O Hf O O O O O O Hf O O O O Hf O O O Hf Hf O O Hf Hf O O O O O O O O Hf O Hf O Hf Hf O Hf O Hf O Hf O Hf Hf O Hf O O Hf O Hf Hf O O Hf O Hf Ta O Ta O O O O O O Ta Ta Ta O O O O O O O O In Ta O O In O", "tags": "11101010001001110000010010011111101100010101111100010010000101001011001012222211221111222121212211221211112221111112122212222121211121212221121111111111111111111111111111", "positions_angstrom": [[4.106, 4.798, 10.941], [2.419, 8.202, 12.309], [7.914, 0.573, 9.943], [10.174, 3.996, 5.45], [4.262, 1.162, 10.701], [6.128, 1.006, 5.928], [3.464, 2.275, 9.816], [4.032, 7.667, 8.551], [0.287, 7.834, 7.766], [8.171, 8.088, 8.115], [3.686, 1.244, 12.193], [9.475, 1.37, 5.841], [5.433, 10.312, 6.822], [3.295, 3.903, 9.775], [9.474, 8.842, 10.12], [10.462, 10.206, 14.369], [9.619, 8.668, 8.516], [2.504, 10.096, 7.084], [2.319, 4.42, 5.828], [2.261, 8.677, 6.282], [0.765, 8.012, 6.221], [6.848, 6.704, 10.147], [1.303, 0.606, 6.711], [10.314, 9.224, 5.611], [6.979, 8.918, 11.327], [5.412, 8.695, 6.505], [7.575, 3.194, 5.752], [4.076, 5.77, 12.292], [3.726, 0.327, 13.552], [5.197, 6.939, 12.096], [6.688, 7.328, 11.605], [8.318, 9.773, 10.866], [9.879, 4.003, 10.046], [4.936, 7.294, 7.247], [8.525, 6.452, 14.007], [0.518, 3.818, 11.166], [6.409, 2.52, 8.054], [6.594, 1.3, 9.115], [6.242, 6.45, 7.694], [1.8, 4.16, 10.267], [8.523, 5.543, 8.674], [10.071, 9.084, 13.28], [10.264, 0.127, 6.495], [5.781, 1.687, 10.465], [0.216, 4.755, 12.441], [2.579, 0.916, 14.58], [7.7, 6.618, 12.626], [5.207, 0.44, 14.146], [9.132, 2.937, 6.158], [0.816, 5.0, 6.082], [6.099, 10.469, 8.305], [3.322, 9.283, 13.128], [6.217, 2.586, 6.429], [9.75, 4.507, 8.548], [2.742, 6.643, 12.696], [9.269, 3.171, 7.762], [0.504, 5.069, 7.68], [4.152, 6.164, 6.371], [0.719, 6.55, 5.518], [4.34, 10.073, 10.289], [3.755, 4.588, 6.601], [4.31, 4.925, 13.706], [2.544, 9.824, 8.676], [3.454, 4.271, 8.165], [2.689, 8.14, 10.71], [7.463, 6.754, 8.687], [9.034, 4.931, 14.242], [9.015, 9.95, 12.343], [3.888, 0.28, 6.681], [4.923, 3.544, 6.103], [3.489, 8.881, 9.559], [9.679, 10.195, 7.958], [1.398, 0.846, 20.221], [2.741, 2.436, 22.53], [0.016, 2.428, 22.725], [4.146, 7.678, 23.02], [2.774, 0.68, 24.481], [8.025, 0.68, 24.481], [1.054, 3.75, 17.554], [8.25, 2.351, 13.08], [0.009, 5.925, 22.729], [8.019, 4.179, 24.496], [1.14, 1.756, 17.465], [6.533, 4.182, 20.574], [6.628, 2.745, 18.571], [3.842, 5.97, 18.917], [9.392, 4.175, 23.02], [2.77, 4.177, 24.491], [0.335, 0.673, 24.54], [1.602, 3.969, 19.539], [2.733, 5.922, 22.533], [3.844, 7.665, 20.89], [7.983, 5.923, 22.535], [7.742, 5.849, 20.476], [7.992, 2.439, 22.535], [0.016, 9.423, 22.721], [6.349, 5.955, 18.751], [1.306, 7.574, 20.607], [1.483, 2.428, 24.112], [8.022, 7.676, 24.486], [5.756, 9.526, 19.592], [5.581, 7.683, 24.55], [5.16, 7.652, 19.239], [10.267, 0.561, 18.984], [4.726, 4.333, 16.9], [6.74, 0.297, 17.581], [4.146, 4.179, 23.02], [6.734, 2.431, 24.117], [5.262, 9.427, 22.728], [7.554, 6.737, 15.296], [9.193, 0.718, 20.858], [9.763, 4.018, 16.982], [9.127, 7.643, 20.89], [3.824, 4.204, 20.836], [4.044, 2.427, 18.879], [0.331, 7.676, 24.545], [5.098, 4.269, 19.028], [5.585, 0.679, 24.543], [9.397, 7.674, 23.017], [5.578, 4.179, 24.549], [7.539, 9.481, 20.566], [4.151, 0.681, 23.016], [2.77, 7.676, 24.488], [6.729, 5.928, 24.12], [5.267, 2.432, 22.727], [7.963, 2.603, 20.442], [5.259, 5.931, 22.734], [2.446, 9.344, 20.336], [2.74, 9.426, 22.532], [2.422, 5.893, 20.293], [10.192, 7.66, 19.154], [9.111, 2.275, 18.765], [1.482, 9.423, 24.112], [0.892, 9.306, 18.867], [7.992, 9.426, 22.533], [2.718, 2.352, 20.42], [0.328, 4.175, 24.546], [9.402, 0.675, 23.015], [6.732, 9.428, 24.114], [3.881, 0.611, 20.76], [6.687, 0.99, 20.603], [1.478, 5.923, 24.116], [6.624, 7.582, 20.699], [5.488, 0.924, 19.042], [3.749, 5.098, 15.559], [9.575, 7.702, 13.974], [7.693, 6.555, 17.181], [1.199, 6.408, 18.328], [8.857, 6.071, 18.776], [0.289, 2.421, 11.973], [0.883, 8.636, 12.46], [3.55, 6.853, 16.001], [0.193, 2.388, 14.886], [9.813, 3.277, 13.494], [8.058, 9.628, 16.879], [0.991, 0.634, 15.634], [1.712, 9.568, 16.285], [7.29, 4.686, 16.815], [7.733, 9.753, 15.107], [9.105, 4.238, 20.93], [8.802, 9.466, 19.016], [9.178, 7.872, 17.104], [2.099, 4.377, 15.987], [3.499, 8.852, 18.646], [2.256, 7.901, 17.239], [8.1, 3.075, 17.17], [9.674, 0.208, 16.948], [7.706, 2.105, 15.73], [7.151, 0.949, 14.051], [6.616, 8.098, 17.516]]}, "structure_after_r2SCAN": {"cell_angstrom": [10.5, 10.5, 30.0], "elements": "O Si O O Si O O O O O O O Si Si O O Si Si O O Si O O O O O O Si Si O Si Si O Si Si Si O Si O O O Si Si O O O O O Si Si O O Si Si O O O O O O Si O O O O Si O O O O Si O O O O Hf O O Hf O O O O O O O Hf O O O O O O Hf O O O O Hf O O O Hf Hf O O Hf Hf O O O O O O O O Hf O Hf O Hf Hf O Hf O Hf O Hf O Hf Hf O Hf O O Hf O Hf Hf O O Hf O Hf Ta O Ta O O O O O O Ta Ta Ta O O O O O O O O In Ta O O In O", "tags": "11101010001001110000010010011111101100010101111100010010000101001011001012222211221111222121212211221211112221111112122212222121211121212221121111111111111111111111111111", "positions_angstrom": [[4.174, 4.879, 10.91], [2.512, 8.259, 12.33], [7.934, 0.61, 9.92], [10.174, 3.996, 5.45], [4.264, 1.197, 10.682], [6.128, 1.006, 5.928], [3.468, 2.338, 9.84], [4.032, 7.667, 8.551], [0.287, 7.834, 7.766], [8.171, 8.088, 8.115], [3.699, 1.283, 12.174], [9.475, 1.37, 5.841], [5.433, 10.312, 6.822], [3.329, 3.967, 9.778], [9.489, 8.851, 10.12], [10.563, 10.34, 14.307], [9.619, 8.668, 8.516], [2.504, 10.096, 7.084], [2.319, 4.42, 5.828], [2.261, 8.677, 6.282], [0.765, 8.012, 6.221], [6.85, 6.768, 10.141], [1.303, 0.606, 6.711], [10.314, 9.224, 5.611], [7.037, 8.99, 11.348], [5.412, 8.695, 6.505], [7.575, 3.194, 5.752], [4.154, 5.838, 12.265], [3.807, 0.396, 13.538], [5.248, 7.035, 12.098], [6.734, 7.403, 11.594], [8.368, 9.829, 10.846], [9.922, 4.002, 10.038], [4.936, 7.294, 7.247], [8.6, 6.574, 13.949], [0.574, 3.93, 11.154], [6.409, 2.52, 8.054], [6.594, 1.3, 9.115], [6.242, 6.45, 7.694], [1.855, 4.301, 10.28], [8.523, 5.543, 8.674], [10.16, 9.214, 13.227], [10.264, 0.127, 6.495], [5.79, 1.701, 10.463], [0.226, 4.907, 12.387], [2.692, 1.032, 14.57], [7.767, 6.667, 12.572], [5.296, 0.561, 14.103], [9.132, 2.937, 6.158], [0.816, 5.0, 6.082], [6.099, 10.469, 8.305], [3.412, 9.339, 13.158], [6.217, 2.586, 6.429], [9.75, 4.507, 8.548], [2.826, 6.699, 12.745], [9.269, 3.171, 7.762], [0.504, 5.069, 7.68], [4.152, 6.164, 6.371], [0.719, 6.55, 5.518], [4.349, 10.114, 10.26], [3.755, 4.588, 6.601], [4.45, 4.958, 13.638], [2.544, 9.824, 8.676], [3.454, 4.271, 8.165], [2.776, 8.152, 10.738], [7.463, 6.754, 8.687], [9.122, 5.07, 14.24], [9.109, 10.075, 12.287], [3.888, 0.28, 6.681], [4.923, 3.544, 6.103], [3.512, 8.898, 9.55], [9.679, 10.195, 7.958], [1.523, 1.025, 20.128], [2.865, 2.605, 22.424], [0.139, 2.596, 22.619], [4.269, 7.846, 22.914], [2.897, 0.848, 24.375], [8.149, 0.848, 24.375], [1.166, 3.917, 17.457], [8.332, 2.505, 12.992], [0.133, 6.093, 22.623], [8.143, 4.347, 24.39], [1.258, 1.913, 17.403], [6.662, 4.353, 20.476], [6.752, 2.91, 18.483], [3.974, 6.136, 18.818], [9.516, 4.343, 22.914], [2.893, 4.345, 24.384], [0.458, 0.842, 24.434], [1.737, 4.13, 19.439], [2.856, 6.091, 22.427], [3.973, 7.839, 20.789], [8.106, 6.091, 22.429], [7.868, 6.023, 20.376], [8.116, 2.607, 22.428], [0.14, 9.591, 22.615], [6.475, 6.123, 18.658], [1.439, 7.722, 20.5], [1.607, 2.596, 24.006], [8.146, 7.844, 24.38], [5.883, 9.695, 19.486], [5.704, 7.851, 24.444], [5.292, 7.827, 19.141], [10.398, 0.728, 18.893], [4.853, 4.465, 16.821], [6.886, 0.476, 17.483], [4.269, 4.347, 22.914], [6.858, 2.599, 24.011], [5.386, 9.596, 22.622], [7.616, 6.899, 15.219], [9.319, 0.87, 20.758], [9.873, 4.197, 16.932], [9.263, 7.81, 20.789], [3.952, 4.372, 20.738], [4.172, 2.592, 18.786], [0.454, 7.844, 24.439], [5.226, 4.429, 18.928], [5.709, 0.847, 24.436], [9.521, 7.842, 22.911], [5.702, 4.347, 24.443], [7.666, 9.658, 20.459], [4.275, 0.849, 22.91], [2.894, 7.844, 24.381], [6.853, 6.096, 24.014], [5.39, 2.6, 22.621], [8.082, 2.772, 20.336], [5.382, 6.099, 22.628], [2.57, 9.507, 20.234], [2.864, 9.594, 22.426], [2.554, 6.046, 20.186], [10.326, 7.818, 19.051], [9.221, 2.422, 18.668], [1.606, 9.592, 24.006], [1.004, 9.478, 18.812], [8.116, 9.594, 22.427], [2.844, 2.516, 20.316], [0.452, 4.343, 24.44], [9.526, 0.843, 22.909], [6.856, 9.596, 24.008], [4.008, 0.776, 20.661], [6.812, 1.156, 20.489], [1.602, 6.091, 24.01], [6.75, 7.752, 20.598], [5.608, 1.082, 18.931], [3.89, 5.227, 15.474], [9.626, 7.838, 13.898], [7.806, 6.721, 17.096], [1.326, 6.556, 18.216], [8.984, 6.246, 18.689], [0.428, 2.553, 12.014], [0.982, 8.729, 12.447], [3.733, 6.988, 15.916], [0.274, 2.526, 14.876], [9.886, 3.408, 13.474], [8.181, 9.784, 16.778], [1.084, 0.772, 15.58], [1.787, 9.7, 16.247], [7.401, 4.847, 16.738], [7.838, 9.915, 15.012], [9.231, 4.402, 20.823], [8.916, 9.619, 18.907], [9.3, 8.026, 16.992], [2.225, 4.537, 15.901], [3.614, 9.01, 18.544], [2.415, 8.022, 17.12], [8.21, 3.237, 17.073], [9.793, 0.367, 16.858], [7.815, 2.285, 15.619], [7.228, 1.105, 13.962], [6.735, 8.268, 17.422]]}, "run_times": ["melt and quench of 2 cells with the learned potential PET-MAD, 64 runs (170 atoms): 2,376 to 5,275 s each on 4 vCPUs (AMD EPYC, Intel Xeon).", "r²SCAN relaxation, 128 runs (170 atoms): 103 to 959 s each on 16 vCPUs (AMD EPYC, Intel Xeon).", "HSE06 single point, 4 runs (170 atoms): 453 to 756 s each on 16 vCPUs (AMD EPYC, Intel Xeon)."]}